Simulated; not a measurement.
{"formula": "TlCu4S3", "space_group": "P4/mmm", "property": "Bader charges", "method": {"name": "r²SCAN, with Bader's analysis of the density", "program": "our DFT code", "known_error": "In our tests on over 100 crystals, our DFT code's and VASP's mean charges of an element differed by 0.01 e in the median, and by about 0.3 e at most, in perchlorates, where our DFT code's match a calculation with all the electrons."}, "notes": ["A Bader charge is not an oxidation state: in a salt it's usually smaller, and in an alloy it also counts how the atoms share the space.", "Our own script averages the atoms' charges, and gives any maximum of the density on a bond between two like atoms of a non-metal or metalloid to those atoms.", "Electrons between the atoms, as in an electride, count as an atom's unless the density has a maximum there.", "The values leave out spin–orbit coupling."], "structure": {"cell": {"a": 3.857, "c": 9.411}, "sites": [["Tl", "1a", 0, 0, 0], ["Cu", "4i", 0, 0.5, 0.3421], ["S", "1b", 0, 0, 0.5], ["S", "2h", 0.5, 0.5, 0.2107]], "relaxed_in": "r²SCAN", "starting_structure": "a calculated one from the Materials Project"}, "values": {"mean_charges_e": {"Tl": 0.65, "Cu": 0.52, "S": -0.91}, "mean_basin_volumes_Å3": {"Tl": 27.9, "Cu": 12.2, "S": 21.1}}, "ground_state": {"method": "r²SCAN", "program": "our DFT code", "energy_above_hull_meV_per_atom": 6, "magnetic_order": "none"}, "run_times": {"this_property": ["Our DFT code, r²SCAN single point with Bader charges (8 atoms, 648 k-points): 28 s on 4 vCPUs (AMD EPYC)."]}}